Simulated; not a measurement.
{"formula": "NdPdScSe3", "space_group": "P2_1/m", "property": "relaxed structure and formation energy", "method": {"name": "r²SCAN", "program": "our DFT code", "known_error": "On compounds of trivalent lanthanides with 4f in the core in our tests, it missed measured volumes by 1.5% and five formation enthalpies by 0.1 eV per atom on average. Its competing phases and elements may have used any of our builds. Put on one zero, their energies agreed within 0.13 meV per atom in nine of ten, but about one magnetic run in fifty ended in another state."}, "notes": ["A learned potential took the relaxation's first steps, and DFT finished it. No distortion of lower symmetry was looked for, except any that an order of spins or orbitals brings, so the crystal may be unstable against one.", "The hull is built from a list of measured and predicted phases of these elements, in the same method. Most of those were relaxed by a learned potential and then loosely by DFT, which in a few left the potential's cell as it was.", "A label such as Se1 counts that element's sites, in the structure's order.", "Our list of phases has no other structure of this formula, so none was compared.", "Nd is calculated as trivalent, with its 4f electrons held in the core, so their moment and levels are left out. Its PAW file is pslibrary's, regenerated with an added f projector that was set by agreement with VASP.", "Holding 4f in the core leaves false steps in formation energy from one lanthanide to the next. The energy above the hull mostly cancels these steps. A frozen 4f shell overstates the lanthanides' contraction."], "caution": "Some of these results are doubtful; see the notes after them.", "structure": {"cell": {"a": 7.492, "b": 3.924, "c": 9.358, "beta": 104.8}, "sites": [["Nd", "2e", 0.2279, 0.25, 0.2903], ["Pd", "2e", 0.1108, 0.25, 0.5919], ["Sc", "2e", 0.6897, 0.25, 0.1761], ["Se", "2e", 0.0691, 0.25, 0.8532], ["Se", "2e", 0.5783, 0.25, 0.8662], ["Se", "2e", 0.6904, 0.25, 0.4621]], "relaxed_in": "r²SCAN", "before_relaxation": {"source": "a calculated one from the Alexandria database", "space_group": "P2_1/m", "cell": {"a": 7.486, "b": 3.927, "c": 9.407, "beta": 104.11}, "sites": [["Nd", "2e", 0.2224, 0.25, 0.29], ["Pd", "2e", 0.1077, 0.25, 0.5954], ["Sc", "2e", 0.6879, 0.25, 0.1761], ["Se", "2e", 0.0708, 0.25, 0.8579], ["Se", "2e", 0.5802, 0.25, 0.866], ["Se", "2e", 0.6909, 0.25, 0.4628]]}}, "values": {"formation_energy_eV_per_atom": -1.722, "energy_above_hull_meV_per_atom": 31, "band_gap_eV": 0.0, "states_at_fermi_level_per_eV_per_atom": 0.08, "unenhanced_sommerfeld_coefficient_mJ_per_K2_per_mol_of_atoms": 0.18, "density_g_per_cm3": 6.65, "volume_Å3_per_atom": 22.17, "magnetic_order_without_4f_moments": "none", "dimensions_of_bonding": 3, "is_polar": false, "nearest_neighbours_Å": {"Pd–Se": 2.54, "Sc–Se": 2.68, "Nd–Se": 2.98}, "neighbours": {"Nd": "7 Se (6 at 2.98 to 3.03 and 1 at 3.43 Å) and 1 Pd at 3.16 Å [1 more Se at 3.96 Å]", "Pd": "4 Se (1 at 2.54, 2 at 2.59 and 1 at 3.07 Å), 2 Pd at 2.85 Å, 2 Sc at 3.02 Å and 1 Nd at 3.16 Å", "Sc": "6 Se at 2.68 to 2.81 Å and 2 Pd at 3.02 Å [ScSe₆ octahedron, angles 81 to 106°]", "Se1": "1 Pd at 2.54 Å, 2 Sc at 2.73 Å and 2 Nd at 3.01 Å", "Se2": "3 Sc (2 at 2.76 and 1 at 2.81 Å) and 2 Nd at 3.03 Å", "Se3": "3 Pd (2 at 2.59 and 1 at 3.07 Å), 1 Sc at 2.68 Å and 3 Nd (2 at 2.98 and 1 at 3.43 Å)"}, "shortest_distances_of_other_pairs_Å": {"Nd–Sc": 3.87, "Nd–Nd": 3.92, "Sc–Sc": 3.92}, "lowest_mixture_of_other_formulas": [{"formula": "NdScSe3", "space_group": "Cmcm", "share_of_atoms": 0.744, "formation_energy_eV_per_atom": -2.102, "structure_is_by_analogy": true}, {"formula": "ScPd8", "space_group": "I4/mmm", "share_of_atoms": 0.107, "formation_energy_eV_per_atom": -0.417, "structure_is_from": "Alexandria"}, {"formula": "Pd4Se", "space_group": "P-42_1c", "share_of_atoms": 0.089, "formation_energy_eV_per_atom": -0.174, "structure_is_from": "the Materials Project"}, {"formula": "Nd3ScSe6", "space_group": "Pnnm", "share_of_atoms": 0.059, "formation_energy_eV_per_atom": -2.163, "structure_is_by_analogy": true}], "energy_above_that_mixture_meV_per_atom": 31}, "notes_on_the_results": {"notes": ["The states at the Fermi level are averaged over about 0.1 eV. Its bands overlap so little that this average may be what gives it most of them, so they and the Sommerfeld coefficient are only rough.", "Through its 7 Se, Nd shares faces with 2 Nd and 1 Sc, edges with 2 Nd, 3 Pd and 1 Sc, and corners with 5 Pd and 8 Sc. Through its 4 Se, Pd shares edges with 3 Nd, 2 Pd and 2 Sc, and corners with 5 Nd, 2 Pd (Pd–Se–Pd 98°) and 1 Sc. Through its 6 Se, Sc shares a face with 1 Nd, edges with 1 Nd, 2 Pd and 4 Sc, and corners with 8 Nd and 1 Pd.", "The formation energy is relative to double hcp Nd, fcc Pd (ferromagnetic in r²SCAN, unlike the real metal; the moments lower that metal by about 10 meV per Pd atom), hcp Sc (ferromagnetic in r²SCAN, unlike the real metal; the moments lower that metal by about 40 meV per Sc atom) and trigonal Se.", "No lower state came from starting with parallel spins.", "It has no gap, as the valence and conduction bands overlap, by at least 0.12 eV.", "Its bands, in r²SCAN, touch or overlap only slightly, and that functional can close a real gap."]}, "run_times": {"relaxation_and_ground_state": ["The learned potential PET-OMat, first guess at the structure, which DFT may not use (12 atoms): 8 s on 4 vCPUs (AMD EPYC).", "Our DFT code, r²SCAN single point, 2 runs (12 atoms): 7 s (120 k-points, light settings) and 17 s (36 k-points, spin-polarised) on 4 vCPUs.", "Our DFT code, r²SCAN single point, 4 runs (12 atoms): from 6 s (192 k-points) to 11 s (120 k-points, spin-polarised, light settings) on 16 vCPUs, summing to 32 s.", "Our DFT code, r²SCAN relaxation (12 atoms, 84 k-points, 6 steps): 13 s on 16 vCPUs (Intel Xeon).", "Our DFT code, r²SCAN single point with band energies, 3 runs (12 atoms, 168 k-points): from 7 s (bands at 48 k-points) to 17 s (bands at 261 k-points) on 16 vCPUs (AMD EPYC), summing to 31 s.", "Together these used 22 vCPU-minutes."]}}